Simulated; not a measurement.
{"formula": "FeCr2SeS3", "space_group": "Cm", "property": "phonon spectrum", "method": {"name": "harmonic phonons by finite displacements in r²SCAN", "program": "The DFT code for the forces and phonopy 4.13 for the interpolation, with our own scripts for the force constants and sums", "known_error": "Our tests against measurement had no spectrum whose electrons changed their state."}, "notes": ["Wavevectors q are in the reciprocal axes of the conventional cell.", "The remaining notes are on the crystal's structure and ground state.", "r²SCAN's large moments can open a gap in a chalcogenide or pnictide of Fe, Co or Ni that is really a metal, as FeSe is, though a real gap may also be over twice as wide.", "r²SCAN can choose the wrong magnetic order, or give one to a crystal that really has none."], "caution": "Some of these results are doubtful; see the notes after them.", "structure": {"cell": {"a": 13.219, "b": 3.511, "c": 6.106, "beta": 119.39}, "sites": [["Fe", "2a", 0, 0, 0], ["Cr", "2a", 0.2519, 0, 0.2832], ["Cr", "2a", 0.7305, 0, 0.7312], ["Se", "2a", 0.365, 0, 0.0497], ["S", "2a", 0.1245, 0, 0.4559], ["S", "2a", 0.6291, 0, 0.9757], ["S", "2a", 0.8585, 0, 0.5576]], "relaxed_in": "r²SCAN", "starting_structure": "a calculated one from the Alexandria database"}, "values": {"has_imaginary_modes": null, "highest_frequency_cm-1": null, "mean_frequency_cm-1": null, "zero_point_energy_meV_per_atom": null, "vibrational_entropy_J_per_K_mol_atoms": null, "isochoric_heat_capacity_J_per_K_mol_atoms": null}, "ground_state": {"method": "r²SCAN", "program": "dft", "energy_above_hull_meV_per_atom": 33, "magnetic_order": "ferrimagnetic", "kind_of_order_is_decided_in_this_method": false}, "notes_on_the_results": {"notes": ["The spectrum isn't settled, since shifts of the atoms by about 0.003 Å changed the energy or the moments by more than harmonic forces allow.", "So the following numbers, which the forces give all the same, don't count as values. They may be far off, and show neither that the crystal is stable nor that it would distort. They were found by frozen waves at 6 distinct wavevectors, interpolated by phonopy from a superlattice that is at least 7 Å across. The lowest mode is 171i cm⁻¹ at q = (1/2, 1/2, 0).", "At Γ the optical modes are at 104, 128, 145, 149, 174, 175, 188, 208, 216, 231, 270, 285, 301, 308, 313, 325, 349 and 356 cm⁻¹. The whole spectrum's top is 447 cm⁻¹.", "On the zone's boundary, where a wave doubles the cell, the lowest mode at each point is 171i cm⁻¹ at q = (1/2, 1/2, 0), 94i cm⁻¹ at q = (1/2, 1/2, 1/2), 58 cm⁻¹ at q = (1, 0, 1/2), 65 cm⁻¹ at q = (1, 0, 0) and 75 cm⁻¹ at q = (0, 0, 1/2).", "With every imaginary mode, which is 2.0% of all, taken as a real one of the same size, the sums over the zone give a mean frequency of 216 cm⁻¹, a zero-point energy of 40.1 meV per atom, and at 298 K an entropy of 28.1 and a heat capacity of 22.5 J/(K·mol of atoms).", "The remaining notes are on the crystal's structure and ground state.", "Another structure of this formula, one from the Materials Project in space group Imm2, lies 31 meV per atom below the crystal.", "The magnetic order is undecided, since the lowest states are too close to rank with confidence.", "The gap depends on the order: in r²SCAN and on the same k-points, another state, with opposed spins and no net moment, has a gap of 0.50 eV."]}, "run_times": {"this_property": ["r²SCAN single point, 113 runs (spin-polarised): from 33 s (7 atoms, 768 k-points) to 4.8 min (14 atoms, 384 k-points) on 16 vCPUs (AMD EPYC), summing to 5.4 h.", "phonopy, phonon spectrum and thermal properties from given force constants (7 atoms): 2 s on 4 vCPUs (AMD EPYC).", "Together these used 87 vCPU-hours."]}}